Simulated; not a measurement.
{"formula": "La2(CN2)NCl", "space_group": "Cmmm", "property": "infrared spectrum", "method": {"name": "r²SCAN, from the harmonic vibrations at Γ and the Born charges", "program": "dft", "known_error": "In our tests of r²SCAN on 200 measured infrared and Raman lines of 41 crystals, half of the frequencies were within 1.6% and nine in ten within 7%, soft ones worst, but no intensity was compared with a measurement."}, "notes": ["By symmetry, the optical modes are 6Ag + 6B1g + 3B2g + 3B3g, seen in Raman spectra alone; 5B1u + 7B2u + 7B3u, seen in infrared spectra alone; and 2Au, seen in neither.", "Only a few kinds of bond are examined in naming a mode's motion, so it may also stretch others.", "The lines are at their harmonic, transverse frequencies. Stability away from Γ wasn't calculated. Intensities are areas, averaged over directions and for a mole of the formula as it's written. A relative one has the largest as 100, and is null where symmetry forbids the line. Brackets give the direction of the field that is absorbed. Only the main shares of the kinetic energy are given.", "The remaining notes are on the crystal's structure and ground state.", "The gap in r²SCAN is typically 20 to 30% too narrow, by our tests."], "values": {"infrared_active_lines": 19, "strongest_line_cm-1": 2091, "its_intensity_km_per_mol": 3823, "total_intensity_km_per_mol": 10799, "highest_polar_longitudinal_frequency_cm-1": 2164, "lines": [{"frequency_cm-1": 66, "symmetry": "B1g", "relative_intensity": null, "raman_active": true, "kinetic_energy": "La 89%"}, {"frequency_cm-1": 66, "symmetry": "B2g", "relative_intensity": null, "raman_active": true, "kinetic_energy": "La 96%"}, {"frequency_cm-1": 70, "symmetry": "B3g", "relative_intensity": null, "raman_active": true, "kinetic_energy": "Cl 99%"}, {"frequency_cm-1": 80, "symmetry": "B1u (∥ c)", "relative_intensity": 5, "raman_active": false, "kinetic_energy": "Cl 82%, La 18%"}, {"frequency_cm-1": 95, "symmetry": "B3g", "relative_intensity": null, "raman_active": true, "kinetic_energy": "La 90%"}, {"frequency_cm-1": 104, "symmetry": "B1u (∥ c)", "relative_intensity": 0, "raman_active": false, "kinetic_energy": "La 86%"}, {"frequency_cm-1": 118, "symmetry": "B1g", "relative_intensity": null, "raman_active": true, "kinetic_energy": "Cl 96%"}, {"frequency_cm-1": 121, "symmetry": "B2u (∥ b)", "relative_intensity": 1, "raman_active": false, "kinetic_energy": "Cl 52%, La 46%"}, {"frequency_cm-1": 124, "symmetry": "B3u (∥ a)", "relative_intensity": 4, "raman_active": false, "kinetic_energy": "Cl 87%"}, {"frequency_cm-1": 130, "symmetry": "Ag", "relative_intensity": null, "raman_active": true, "kinetic_energy": "La 96%"}, {"frequency_cm-1": 150, "symmetry": "B2u (∥ b)", "relative_intensity": 2, "raman_active": false, "kinetic_energy": "La 63%, Cl 37%"}, {"frequency_cm-1": 169, "symmetry": "B3u (∥ a)", "relative_intensity": 0, "raman_active": false, "kinetic_energy": "La 82%"}, {"frequency_cm-1": 170, "symmetry": "B1g", "relative_intensity": null, "raman_active": true, "kinetic_energy": "La 95%"}, {"frequency_cm-1": 195, "symmetry": "Ag", "relative_intensity": null, "raman_active": true, "kinetic_energy": "Cl 77%, La 22%"}, {"frequency_cm-1": 201, "symmetry": "B3u (∥ a)", "relative_intensity": 4, "raman_active": false, "kinetic_energy": "N 53%, La 24%, C 22%", "motion": "shifts CN₂ groups"}, {"frequency_cm-1": 201, "symmetry": "Ag", "relative_intensity": null, "raman_active": true, "kinetic_energy": "La 76%, Cl 21%"}, {"frequency_cm-1": 237, "symmetry": "B1g", "relative_intensity": null, "raman_active": true, "kinetic_energy": "N 90%", "motion": "turns CN₂ groups"}, {"frequency_cm-1": 238, "symmetry": "B2u (∥ b)", "relative_intensity": 8, "raman_active": false, "kinetic_energy": "N 61%, C 29%", "motion": "shifts CN₂ groups"}, {"frequency_cm-1": 240, "symmetry": "B3u (∥ a)", "relative_intensity": 1, "raman_active": false, "kinetic_energy": "N 69%, C 29%", "motion": "shifts CN₂ groups"}, {"frequency_cm-1": 244, "symmetry": "Au", "relative_intensity": null, "raman_active": false, "kinetic_energy": "N 66%, C 34%", "motion": "shifts CN₂ groups"}, {"frequency_cm-1": 244, "symmetry": "B1u (∥ c)", "relative_intensity": 11, "raman_active": false, "kinetic_energy": "N 54%, C 28%, La 18%", "motion": "shifts CN₂ groups"}, {"frequency_cm-1": 246, "symmetry": "B2u (∥ b)", "relative_intensity": 6, "raman_active": false, "kinetic_energy": "N 67%, C 28%", "motion": "shifts CN₂ groups"}, {"frequency_cm-1": 251, "symmetry": "B2g", "relative_intensity": null, "raman_active": true, "kinetic_energy": "N 97%", "motion": "turns CN₂ groups"}, {"frequency_cm-1": 277, "symmetry": "B3g", "relative_intensity": null, "raman_active": true, "kinetic_energy": "N 90%", "motion": "turns CN₂ groups"}, {"frequency_cm-1": 293, "symmetry": "Ag", "relative_intensity": null, "raman_active": true, "kinetic_energy": "N 96%", "motion": "turns CN₂ groups"}, {"frequency_cm-1": 336, "symmetry": "B2g", "relative_intensity": null, "raman_active": true, "kinetic_energy": "N 99%", "motion": "stretches La–N"}, {"frequency_cm-1": 349, "symmetry": "B1u (∥ c)", "relative_intensity": 32, "raman_active": false, "kinetic_energy": "N 97%", "motion": "stretches La–N"}, {"frequency_cm-1": 397, "symmetry": "B1g", "relative_intensity": null, "raman_active": true, "kinetic_energy": "N 98%", "motion": "stretches La–N"}, {"frequency_cm-1": 451, "symmetry": "B3u (∥ a)", "relative_intensity": 26, "raman_active": false, "kinetic_energy": "N 92%", "motion": "stretches La–N"}, {"frequency_cm-1": 476, "symmetry": "B2u (∥ b)", "relative_intensity": 22, "raman_active": false, "kinetic_energy": "N 95%", "motion": "stretches La–N"}, {"frequency_cm-1": 552, "symmetry": "Ag", "relative_intensity": null, "raman_active": true, "kinetic_energy": "N 97%", "motion": "stretches La–N"}, {"frequency_cm-1": 642, "symmetry": "B1u (∥ c)", "relative_intensity": 2, "raman_active": false, "kinetic_energy": "C 66%, N 34%", "motion": "bends CN₂ groups"}, {"frequency_cm-1": 642, "symmetry": "Au", "relative_intensity": null, "raman_active": false, "kinetic_energy": "C 66%, N 34%", "motion": "bends CN₂ groups"}, {"frequency_cm-1": 652, "symmetry": "B3u (∥ a)", "relative_intensity": 2, "raman_active": false, "kinetic_energy": "C 66%, N 34%", "motion": "bends CN₂ groups"}, {"frequency_cm-1": 656, "symmetry": "B2u (∥ b)", "relative_intensity": 1, "raman_active": false, "kinetic_energy": "C 66%, N 34%", "motion": "bends CN₂ groups"}, {"frequency_cm-1": 1321, "symmetry": "B1g", "relative_intensity": null, "raman_active": true, "kinetic_energy": "N 100%", "motion": "stretches C–N symmetrically"}, {"frequency_cm-1": 1323, "symmetry": "Ag", "relative_intensity": null, "raman_active": true, "kinetic_energy": "N 100%", "motion": "stretches C–N symmetrically"}, {"frequency_cm-1": 2060, "symmetry": "B3u (∥ a)", "relative_intensity": 56, "raman_active": false, "kinetic_energy": "C 72%, N 28%", "motion": "stretches C–N antisymmetrically"}, {"frequency_cm-1": 2091, "symmetry": "B2u (∥ b)", "relative_intensity": 100, "raman_active": false, "kinetic_energy": "C 71%, N 29%", "motion": "stretches C–N antisymmetrically"}]}, "structure": {"cell": {"a": 9.632, "b": 13.447, "c": 3.945}, "sites": [["La", "4g", 0.2116, 0, 0], ["La", "4j", 0, 0.3619, 0.5], ["C", "4e", 0.25, 0.25, 0], ["N", "4h", 0.3441, 0, 0.5], ["N", "8p", 0.1729, 0.3225, 0], ["Cl", "4j", 0, 0.1227, 0.5]], "relaxed_in": "r²SCAN", "starting_structure": "a measured one from the Crystallography Open Database"}, "ground_state": {"method": "r²SCAN", "program": "dft", "energy_above_hull_meV_per_atom": 0, "magnetic_order": "none"}, "notes_on_the_results": {"notes": ["The Born charges, as means over directions and each element's atoms, are 3.99 for La, 2.07 for C, −2.87 for N and −1.43 for Cl. A line's dipole needn't follow from the mean Born charges, since their principal values run from 3.11 to 5.42 for La, from −0.17 to 6.43 for C and from −4.77 to −1.28 for N."]}, "run_times": {"this_property": ["r²SCAN DFPT Γ-point phonons, permittivity and Born charges with their ground state (14 atoms, 72 k-points, further k-points of its own for the field's response): 42 s on 16 vCPUs (AMD EPYC)."]}}